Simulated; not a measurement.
{"material": "amorphous Si₉₄Ca₆ oxide", "nominal_atomic_percent": {"Ca": 2.04, "O": 65.99, "Si": 31.97}, "how_its_cells_were_made": "The learned potential PET-MAD-S 1.6 cooled 6 melts of about 100 atoms (starting temperature 4300 to 4500 K) at 95 to 99 K/ps, with its pressure corrected to DFT's, to 45% of their starting temperature, and then to 300 K in a few ps. VASP, in r²SCAN+rVV10 without spin, then relaxed each glass's atoms and volume at 0 K. Springs kept the hot anions from pairing. So fast a quench leaves more disorder than a real glass has, and the composition may really crystallise or unmix.", "cell": "Number 2 of 6. One cell's values scatter about the glass's.", "atoms_in_the_cell": {"Ca": 2, "O": 66, "Si": 32}, "structure": {"method": "A learned potential's quench, last relaxed in r²SCAN+rVV10 by our DFT code.", "cubic_cell_side_angstrom": 11.235, "positions_angstrom": {"Ca": [[3.04, 10.53, 4.96], [0.0, 5.33, 2.52]], "O": [[5.98, 9.52, 2.9], [6.77, 7.76, 1.03], [4.6, 7.31, 2.59], [5.47, 3.81, 1.92], [2.33, 8.29, 3.81], [0.96, 9.38, 5.41], [10.44, 7.75, 5.22], [3.07, 0.82, 8.42], [7.56, 10.43, 8.18], [8.98, 2.59, 5.87], [2.16, 3.94, 5.13], [2.4, 1.28, 4.35], [10.37, 0.97, 3.21], [8.68, 5.85, 5.42], [1.01, 6.29, 4.49], [6.79, 9.71, 5.74], [4.19, 2.33, 6.58], [0.87, 1.31, 1.27], [4.96, 10.27, 7.42], [5.39, 2.04, 8.8], [6.7, 5.25, 3.73], [9.41, 8.04, 0.96], [9.62, 11.02, 9.64], [0.83, 8.05, 7.69], [11.21, 8.2, 2.87], [7.37, 5.68, 8.28], [8.41, 0.98, 1.54], [4.66, 8.57, 4.85], [5.29, 1.87, 0.19], [7.75, 9.72, 10.85], [3.57, 6.11, 4.73], [10.02, 3.05, 1.55], [2.64, 9.99, 7.16], [4.75, 5.44, 8.21], [1.05, 5.56, 0.77], [9.42, 0.32, 6.23], [7.8, 3.1, 2.94], [4.47, 8.99, 0.61], [6.35, 3.81, 6.79], [7.53, 3.3, 0.37], [6.47, 8.17, 8.06], [4.86, 10.95, 9.81], [7.92, 0.57, 4.09], [10.74, 5.85, 7.13], [0.69, 3.08, 3.28], [5.58, 2.93, 4.42], [7.28, 0.9, 10.12], [2.08, 5.87, 6.94], [0.16, 10.55, 7.75], [0.75, 0.4, 10.1], [2.36, 10.44, 0.57], [3.23, 5.72, 10.39], [0.37, 2.14, 5.77], [3.26, 3.46, 8.94], [10.61, 1.74, 8.13], [2.07, 7.85, 0.03], [0.91, 6.15, 9.41], [8.9, 7.65, 7.39], [3.1, 9.35, 9.49], [11.05, 10.13, 0.96], [9.16, 9.91, 2.74], [8.21, 7.34, 10.0], [6.11, 6.26, 6.07], [5.35, 4.34, 10.51], [7.22, 7.69, 4.2], [6.66, 1.3, 6.18]], "Si": [[8.02, 8.21, 0.1], [5.46, 8.42, 1.74], [6.22, 8.94, 4.43], [1.5, 2.52, 4.67], [3.04, 9.14, 11.09], [3.74, 10.52, 8.52], [3.74, 7.52, 3.95], [5.68, 1.06, 10.06], [0.94, 11.17, 0.4], [1.77, 6.3, 10.82], [0.66, 8.02, 4.4], [8.16, 1.16, 5.58], [3.9, 2.17, 8.18], [5.88, 3.36, 0.42], [6.43, 9.64, 7.35], [0.85, 6.45, 7.85], [6.11, 5.28, 7.36], [10.26, 1.75, 6.53], [5.68, 2.59, 6.0], [8.94, 0.25, 2.9], [10.92, 0.33, 8.89], [2.19, 5.52, 5.36], [8.05, 10.8, 9.68], [11.14, 2.06, 2.29], [1.13, 9.48, 7.05], [4.12, 4.73, 9.52], [7.2, 6.23, 4.88], [9.72, 6.79, 6.28], [8.42, 2.62, 1.52], [10.26, 9.07, 1.88], [7.75, 7.24, 8.46], [6.35, 3.76, 3.27]]}}, "density": {"method": "The volume that VASP's r²SCAN+rVV10 gave after the learned potential's quench.", "known_error": "It was 4% from the measured density (root mean square) in 45 oxide glasses and dense films.", "g_per_cm3": 2.38}, "thermal_conductivity": {"method": "Calculated by the harmonic theory of Allen and Feldman, in r²SCAN+rVV10 without spin, by our plane-wave PAW DFT code. That relaxed the cell's atoms again at its volume, to 0.003 eV/Å, and found its force constants by perturbation theory, at 500 eV and Γ. They were interpolated to 4×4×4 wavevectors, with the long-ranged forces of the Born charges. A mode's diffusivity sums its couplings to the others by the heat flux, and we gave that sum's delta function a Gaussian's standard deviation of 1.5 meV, which is four spacings of the lower half of the modes. The modes have Bose–Einstein statistics, and the structure is frozen at every temperature. Anharmonicity, the long free paths of sound waves, any electrons' heat and a film's interfaces are left out.", "known_error": "It usually reads low, and it failed its check on films. For about 55 bulk oxide glasses at room temperature, it gave a median 0.8 of the measured value, and 0.65 to 1.1 for eight in ten. About a quarter of those were measured as diffusivities, which we multiplied by our own heat capacities. For 19 oxide and nitride films the median was 0.8 too, but that range was 0.5 to 1.6, and it predicted the changes between one laboratory's films no better than assuming none. In–Zn and In–Ga–Zn oxides read 0.45 to 0.75, and no oxide of Hf or Zr could be checked. Other temperatures are nearly unchecked, and the cold values can be much lower still, as Si₃N₄'s was at 100 K.", "at_300_k_w_per_m_k": 0.838, "along_x_y_and_z_at_300_k_w_per_m_k": [0.823, 0.686, 1.0], "by_temperature_w_per_m_k": {"100 K": 0.412, "150 K": 0.574, "200 K": 0.689, "250 K": 0.773, "300 K": 0.838, "400 K": 0.928, "500 K": 0.985, "600 K": 1.02}}, "dielectric_response": {"method": "Perturbation theory in r²SCAN+rVV10 by our DFT code, on a shifted 2×2×2 mesh, with the ions' part from the harmonic modes at Γ. One soft mode can dominate that part in a cell.", "known_error": "These weren't themselves checked against measurements. In 356 oxide cells both constants were a median 2% above those of a method in VASP, whose static constant erred by about 25% against measured oxides. That one was 1.6 to 1.8 times too high for five of nine films with much La or Zr, and only 0.4 to 0.6 of the four highest measured constants, those of Nb₂O₅, SrTa₂O₆, LaLuO₃ and a bismuth borate.", "electronic_dielectric_constant": 2.25, "static_dielectric_constant": 4.53, "mean_born_charges_e": {"Ca": 2.34, "O": -1.62, "Si": 3.19}}, "run_times": ["r²SCAN+rVV10 relaxation, perturbation theory with a field and Allen–Feldman sums in our DFT code (100 atoms): 391 s on 16 vCPUs (AMD EPYC)."]}